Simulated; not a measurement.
{"series": "Wet etching by H₃PO₄, with 2 further water molecules: Si(OSiH₃)–OSiH₃, with OH or F on the centre", "what_changes": "the number of F groups on the centre", "about": "These values are gathered from the members' own records, and the series may have further members that aren't given here. A pair of members is compared in the methods that have both. The methods disagree on it if two put it in opposite orders, each by more than any stated margin, and it's otherwise too close to tell if one is within that margin. Signs are counted likewise. A percentage is null where the mean size is within the margin. Agreement between methods doesn't show that they're right.", "quantities": [{"quantity": "the free-energy barrier at 25 °C, in kJ/mol, as the largest rise from the separate reactants, their complex or an intermediate", "methods_and_checks": ["Each cluster is a free molecule, whose name gives the bond that breaks after a dash, or as atoms 1 and 2 of its SMILES, and one step's rate isn't a film's etch rate. The functionals' values are def2-TZVPD single points by PySCF 2.15.1, in SMD water unless another continuum is named, on B3LYP-D4's structures, which a learned potential proposed, and with B3LYP-D4's vibrations. Any CCSD(T) is Psi4 1.11's DLPNO, with MP2's correction to the basis limit and ωB97M-V's solvation. The separate reactants are the cluster alone, and the etchant with its waters, each at 1 mol/L but for water, which is pure. Every method's barrier is along the path whose top is the lowest found by ωB97M-V, though it may start from a minimum beside that path, and every method's highest free energy is on that same path, which needn't be the lowest by the other methods. These calculations missed their check against measurements. ωB97M-V's barriers are 13 kJ/mol (17%) off on average for molecules in water, and order 49 of 53 clearly different pairs rightly, but its differences are about as far off as the measured ones are large. Against films' etch rates it's 27 kJ/mol (30%) off for Si, Ge and their compounds, and 44 (54%) too low for metals' oxides. It orders only 24 of 35 clear pairs of films rightly, and wrongly makes nitride faster than silica in dilute HF, and Ge slower than Si in H₂O₂."], "members": [{"member": "Si(OSiH₃)(OH)₂–OSiH₃", "note": "Associative.", "ωB97M-V": 71.8, "PBE0-D3(BJ)": 67.9, "r²SCAN-D4": 63.8, "LC-ωPBE-D3(BJ)": 68.2, "ωB97M-V in C-PCM": 75.6}, {"member": "Si(OSiH₃)F₂–OSiH₃", "note": "Associative.", "ωB97M-V": 63.6, "PBE0-D3(BJ)": 66.7, "LC-ωPBE-D3(BJ)": 65.3, "ωB97M-V in C-PCM": 71.3}]}, {"quantity": "the path's highest free energy above the separate reactants at 25 °C, in kJ/mol", "methods_and_checks": ["Each cluster is a free molecule, whose name gives the bond that breaks after a dash, or as atoms 1 and 2 of its SMILES, and one step's rate isn't a film's etch rate. The functionals' values are def2-TZVPD single points by PySCF 2.15.1, in SMD water unless another continuum is named, on B3LYP-D4's structures, which a learned potential proposed, and with B3LYP-D4's vibrations. Any CCSD(T) is Psi4 1.11's DLPNO, with MP2's correction to the basis limit and ωB97M-V's solvation. The separate reactants are the cluster alone, and the etchant with its waters, each at 1 mol/L but for water, which is pure. Every method's barrier is along the path whose top is the lowest found by ωB97M-V, though it may start from a minimum beside that path, and every method's highest free energy is on that same path, which needn't be the lowest by the other methods. These calculations missed their check against measurements. ωB97M-V's barriers are 13 kJ/mol (17%) off on average for molecules in water, and order 49 of 53 clearly different pairs rightly, but its differences are about as far off as the measured ones are large. Against films' etch rates it's 27 kJ/mol (30%) off for Si, Ge and their compounds, and 44 (54%) too low for metals' oxides. It orders only 24 of 35 clear pairs of films rightly, and wrongly makes nitride faster than silica in dilute HF, and Ge slower than Si in H₂O₂."], "members": [{"member": "Si(OSiH₃)(OH)₂–OSiH₃", "ωB97M-V": 71.8, "PBE0-D3(BJ)": 67.9, "r²SCAN-D4": 63.8, "LC-ωPBE-D3(BJ)": 68.2, "ωB97M-V in C-PCM": 75.6}, {"member": "Si(OSiH₃)F₂–OSiH₃", "ωB97M-V": 63.6, "PBE0-D3(BJ)": 66.7, "LC-ωPBE-D3(BJ)": 65.3, "ωB97M-V in C-PCM": 71.3}]}, {"quantity": "the free energy of the whole reaction with the neutral reagent, between separate molecules with no explicit water at 25 °C, in kJ/mol", "methods_and_checks": ["Each cluster is a free molecule, whose name gives the bond that breaks after a dash, or as atoms 1 and 2 of its SMILES, and one step's rate isn't a film's etch rate. The functionals' values are def2-TZVPD single points by PySCF 2.15.1, in SMD water unless another continuum is named, on B3LYP-D4's structures, which a learned potential proposed, and with B3LYP-D4's vibrations. Any CCSD(T) is Psi4 1.11's DLPNO, with MP2's correction to the basis limit and ωB97M-V's solvation. The separate reactants are the cluster alone, and the etchant with its waters, each at 1 mol/L but for water, which is pure.", "Against eight measured equilibria, ωB97M-V's net reactions are 28 kJ/mol (109%) too favourable for the four in which HF replaces a borate's OH, and 6 (47%) off on average for the rest."], "members": [{"member": "Si(OSiH₃)(OH)₂–OSiH₃", "ωB97M-V": 14.0, "PBE0-D3(BJ)": 14.1, "r²SCAN-D4": 15.2, "LC-ωPBE-D3(BJ)": 12.8, "CCSD(T)": 15.6, "ωB97M-V in C-PCM": 17.2}, {"member": "Si(OSiH₃)F₂–OSiH₃", "ωB97M-V": 22.4, "PBE0-D3(BJ)": 22.9, "r²SCAN-D4": 22.5, "LC-ωPBE-D3(BJ)": 22.6, "CCSD(T)": 23.3, "ωB97M-V in C-PCM": 24.5}], "agreement": {"margin": 4.0, "all methods": {"on_each_member's_sign": {"agree": 2, "disagree": 0}, "on_each_pair's_order": {"agree": 1, "disagree": 0}}, "PBE0-D3(BJ) against ωB97M-V": {"on_each_member's_sign": {"agree": 2, "disagree": 0}, "on_each_pair's_order": {"agree": 1, "disagree": 0}, "mean_difference": 0.3, "mean_absolute_difference_as_percent_of_the_mean_size": 1.6, "mean_absolute_difference_in_changes_between_members_as_percent_of_their_mean_size": 4.8}, "r²SCAN-D4 against ωB97M-V": {"on_each_member's_sign": {"agree": 2, "disagree": 0}, "on_each_pair's_order": {"agree": 1, "disagree": 0}, "mean_difference": 0.65, "mean_absolute_difference_as_percent_of_the_mean_size": 3.6, "mean_absolute_difference_in_changes_between_members_as_percent_of_their_mean_size": 13.1}, "LC-ωPBE-D3(BJ) against ωB97M-V": {"on_each_member's_sign": {"agree": 2, "disagree": 0}, "on_each_pair's_order": {"agree": 1, "disagree": 0}, "mean_difference": -0.5, "mean_absolute_difference_as_percent_of_the_mean_size": 3.8, "mean_absolute_difference_in_changes_between_members_as_percent_of_their_mean_size": 16.7}, "CCSD(T) against ωB97M-V": {"on_each_member's_sign": {"agree": 2, "disagree": 0}, "on_each_pair's_order": {"agree": 1, "disagree": 0}, "mean_difference": 1.25, "mean_absolute_difference_as_percent_of_the_mean_size": 6.9, "mean_absolute_difference_in_changes_between_members_as_percent_of_their_mean_size": 8.3}, "ωB97M-V in C-PCM against ωB97M-V": {"on_each_member's_sign": {"agree": 2, "disagree": 0}, "on_each_pair's_order": {"agree": 1, "disagree": 0}, "mean_difference": 2.65, "mean_absolute_difference_as_percent_of_the_mean_size": 14.6, "mean_absolute_difference_in_changes_between_members_as_percent_of_their_mean_size": 13.1}}}]}